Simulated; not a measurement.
{"formula": "Co5Ga3Sn2", "space_group": "Cmcm", "property": "electric field gradients and quadrupole couplings", "method": {"name": "r²SCAN", "program": "dft", "known_error": "In our tests on 74 crystals, none a known magnet or with a U, 83 quadrupole couplings lay typically 10% from the measured ones, but small ones can be far off, and in four salts with nearly degenerate d orbitals Fe's Mössbauer splittings were mostly 1.6 to 3 times too large."}, "notes": ["The gradients are for atoms at rest. Vzz is the tensor's principal value of largest size. A coupling is the size of eQVzz/h, for the isotope's tabulated quadrupole moment Q (Stone, IAEA, INDC(NDS)-0833, 2021). A site's number counts its element's sites in the structure's order.", "Spin–orbit coupling is left out, which can move the gradients at and beside Sn. In our tests it moved some heavy elements' by next to nothing, and Bi's in Bi₂Se₃ by over half.", "The gradients are those of the magnetic state, whose order, uneven filling of the orbitals or slight distortion can give a site a gradient or an asymmetry that the structure's symmetry forbids. Where it makes a site's atoms differ, the largest is given. An NQR line leaves out the hyperfine field of that order, which would split it.", "The remaining notes are on the crystal's structure and ground state.", "r²SCAN puts the magnetic metals Cr, Fe and Co too low in energy beside many of their compounds, so one that has been made can seem unstable, most of all where that element is among its competing phases. r²SCAN puts grey tin, the reference for Sn, about 0.1 eV per atom too far below white tin, the metal (against the real difference in Mehl et al., arXiv:2010.07168). So a metal's formation energy can be about 0.1 eV too high for each Sn atom, as our fit to measured intermetallics also finds, with a wide scatter. That changes its energy above the hull only where elemental Sn is a competing phase.", "A non-collinear magnetic order, of which none was calculated, may be lower.", "r²SCAN can give a metal moments that are too large, or that the real one lacks, and can choose the wrong order."], "caution": "Some of these results are doubtful; see the notes after them.", "values": {"sites": {"Co1": {"Vzz_1e21_V_per_m2": -2.2, "asymmetry": 0.99, "isotope": "59Co", "quadrupole_coupling_size_MHz": 22.3, "highest_NQR_line_MHz": 4.29}, "Co2": {"Vzz_1e21_V_per_m2": -1.41, "asymmetry": 0.84, "isotope": "59Co", "quadrupole_coupling_size_MHz": 14.4, "highest_NQR_line_MHz": 2.85}, "Co3": {"Vzz_1e21_V_per_m2": 1.15, "asymmetry": 0.98, "isotope": "59Co", "quadrupole_coupling_size_MHz": 11.7, "highest_NQR_line_MHz": 2.25}, "Ga1": {"Vzz_1e21_V_per_m2": 11.6, "asymmetry": 0.42, "Vzz_axis": "at 78° to its shortest bond (to Co)", "isotope": "69Ga", "quadrupole_coupling_size_MHz": 48.2, "highest_NQR_line_MHz": 24.8}, "Ga2": {"Vzz_1e21_V_per_m2": -7.67, "asymmetry": 0.61, "Vzz_axis": "towards a neighbouring Co", "isotope": "69Ga", "quadrupole_coupling_size_MHz": 31.7, "highest_NQR_line_MHz": 16.8}, "Sn1": {"Vzz_1e21_V_per_m2": -18.5, "asymmetry": 0.16}, "Sn2": {"Vzz_1e21_V_per_m2": -16.4, "asymmetry": 0.14}}}, "structure": {"cell": {"a": 4.165, "b": 12.019, "c": 11.394}, "sites": [["Co", "4c", 0, 0.3366, 0.25], ["Co", "8f", 0, 0.1614, 0.1257], ["Co", "8f", 0, 0.4893, 0.6217], ["Ga", "4a", 0, 0, 0], ["Ga", "8f", 0, 0.3306, 0.016], ["Sn", "4c", 0, 0.6997, 0.25], ["Sn", "4c", 0, 0.9707, 0.25]], "relaxed_in": "r²SCAN", "starting_structure": "a guess, made by putting other elements into another crystal's structure, and relaxing or resizing it with learned potentials"}, "ground_state": {"method": "r²SCAN", "program": "dft", "energy_above_hull_meV_per_atom": 97, "magnetic_order": "antiferromagnetic"}, "notes_on_the_results": {"notes": ["By Löwdin's projections, Ga1's p orbital along the axis of Vzz holds 0.63 electrons, and the two across it 0.88 each on average; Ga2's p orbital along the axis of Vzz holds 0.88 electrons, and the two across it 0.73 each on average. These counts move charge from anions to cations, so they compare only between sites with like neighbours, and to about 0.03 electron. In our tests such counts followed large changes of a gradient, but not always those of about 10%.", "At Co1, Co2, Co3, Sn1 and Sn2, a coarser mesh of k-points may change the gradient by up to a quarter, or by 0.04 × 10²¹ V/m² where it is small.", "Where the asymmetry is near 1, Vzz's sign and axis say little.", "The remaining notes are on the crystal's structure and ground state.", "Against the structure on which the magnetic orders were first compared, the lowest one's relaxation shifts atoms by up to 0.10 Å."]}, "run_times": {"this_property": ["r²SCAN single point with electric field gradients, 2 runs (40 atoms, spin-polarised): 99 s (90 k-points) and 3.0 min (216 k-points) on 16 vCPUs (AMD EPYC).", "r²SCAN single point (40 atoms, 162 k-points, spin-polarised): 4.0 min on 16 vCPUs (AMD EPYC).", "Together these used 2.3 vCPU-hours."]}}